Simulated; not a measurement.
{"formula": "LaMg4Co", "space_group": "Pmma", "property": "orbital make-up of the electronic states", "method": {"name": "r²SCAN, with Löwdin's projections of the states", "program": "our DFT code", "known_error": "In our tests on 61 crystals, our DFT code and VASP agreed within 0.05 eV on a centre and 1 point on a share nine times in ten, but another choice of orbitals often changes a share by 10 to 60% of itself, and typically moves a centre by 0.1 eV, or by 0.3 for an early metal's d and 0.7 for a metal's p."}, "notes": ["Our DFT code projects the states on free atoms' orbitals, made orthogonal by Löwdin's method, and our own script averages over energy, so counts and shares are approximate.", "A shell's centre is the mean energy of the middle 80% of its filled states, over all its element's atoms, and its marks are the means around their 10% and 90% points. Its count includes its share of the bonds, so a formally empty shell has one too.", "Energies are from the Fermi level, and states are counted down to −12 eV, or −17 for La 5d. A shell may have gaps between its marks, so its centre is a mean and needn't be a level. Weight in a distant band can pull a mark far out, and the centre too.", "Densities of states are of both spins, and are converged to about 5%, except beside narrow peaks and in dips. Those at the Fermi level are averaged over about 0.1 eV, so beside a steep edge they take in its tail.", "The d shell of La is wide enough to take in part of the neighbours' states, so its weight in the filled states and at the Fermi level can be too high.", "The f shell of La is empty in the free atom, so its count is mixed in from other states, and its weight in the filled states and at the Fermi level depends much on the projection.", "The remaining notes are on the crystal's structure and ground state.", "r²SCAN puts the magnetic metals Cr, Fe and Co too low in energy beside many of their compounds, so one that has been made can seem unstable, most of all where that element is among its competing phases."], "caution": "Some of these results are doubtful; see the notes after them.", "values": {"filled_shells": {"La 5d": {"electrons_per_atom": 2.9, "centre_eV": -1.68, "lower_mark_eV": -3.3, "upper_mark_eV": -0.3}, "La 4f": {"electrons_per_atom": 0.3, "centre_eV": -1.4, "lower_mark_eV": -2.3, "upper_mark_eV": -0.3}, "Co 3d": {"electrons_per_atom": 8.2, "centre_eV": -1.5, "lower_mark_eV": -2.3, "upper_mark_eV": -0.6}}, "states_at_the_fermi_level_per_eV_per_atom": 0.46, "mean_states_per_eV_per_atom_in_ranges_from_the_fermi_level": {"−1.5 to 0 eV": 0.86, "−0.3 to 0 eV": 0.58, "0 to 0.3 eV": 0.48, "0 to 1.5 eV": 0.48}, "shares_at_the_fermi_level_percent": {"La 5d": 26, "Co 3d": 19, "La 4f": 3, "the rest": 52}, "states_at_the_fermi_level_per_eV_per_atom_of_its_element": {"La 5d": 0.71, "La 4f": 0.069, "Co 3d": 0.53}}, "structure": {"cell": {"a": 8.185, "b": 4.617, "c": 7.195}, "sites": [["La", "2e", 0.25, 0, 0.4427], ["Mg", "2a", 0, 0, 0], ["Mg", "2f", 0.25, 0.5, 0.0421], ["Mg", "4j", 0.0601, 0.5, 0.7086], ["Co", "2e", 0.25, 0, 0.7543]], "relaxed_in": "r²SCAN", "starting_structure": "a calculated one from the Alexandria database"}, "ground_state": {"method": "r²SCAN", "program": "our DFT code", "energy_above_hull_meV_per_atom": 100, "magnetic_order": "none"}, "notes_on_the_results": {"notes": ["Within 1.5 eV of the Fermi level the density of states, per eV and atom and averaged over about 0.1 eV, is highest (1.25) at −1.35 eV. It stays above half of that from −2.28 to −0.23 eV, which reaches beyond those 1.5 eV. Within 1.5 eV of the Fermi level it is lowest (0.39) at +1.30 eV.", "The rest of the states lies in shells that aren't named, such as most elements' outer s, or in no orbital, as between the atoms. At the Fermi level it is so large that the named shells are a poor description. Most metals' empty p shells aren't projected on, so their neighbours' counts and shares take in part of that weight."]}, "run_times": {"this_property": ["Our DFT code, r²SCAN single point with density of states (12 atoms, 200 k-points, 1,008-point k-mesh for the density of states): 29 s on 16 vCPUs (AMD EPYC)."]}}